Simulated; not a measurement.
{"formula": "CaRuB", "space_group": "P-6m2", "property": "electric field gradients and quadrupole couplings", "method": {"name": "r²SCAN", "program": "dft", "known_error": "In our tests on 74 crystals, 83 quadrupole couplings of various elements lay typically 10% from the measured ones, and within 25% four times in five, though small ones can be far off."}, "notes": ["The gradients are for atoms at rest. Vzz is the tensor's principal value of largest size. A coupling is the size of eQVzz/h, for the isotope's tabulated quadrupole moment Q (Stone, IAEA, INDC(NDS)-0833, 2021)."], "caution": "Some of these results are doubtful; see the notes after them.", "structure": {"cell": {"a": 3.576, "c": 4.448}, "sites": [["Ca", "1a", 0, 0, 0], ["Ru", "1d", "1/3", "2/3", 0.5], ["B", "1f", "2/3", "1/3", 0.5]], "relaxed_in": "r²SCAN", "starting_structure": "a calculated one from the Alexandria database"}, "values": {"sites": {"Ca": {"Vzz_1e21_V_per_m2": -3.96, "asymmetry": 0.0, "isotope": "43Ca", "quadrupole_coupling_size_MHz": 3.91, "highest_NQR_line_MHz": 0.838}, "Ru": {"Vzz_1e21_V_per_m2": 6.22, "asymmetry": 0.0, "isotope": "101Ru", "quadrupole_coupling_size_MHz": 69.2, "highest_NQR_line_MHz": 20.8}, "B": {"Vzz_1e21_V_per_m2": 1.64, "asymmetry": 0.0, "Vzz_axis": "along c", "isotope": "11B", "quadrupole_coupling_size_MHz": 1.61, "highest_NQR_line_MHz": 0.804}}}, "ground_state": {"method": "r²SCAN", "program": "dft", "energy_above_hull_meV_per_atom": 82, "magnetic_order": "none"}, "notes_on_the_results": {"notes": ["By Löwdin's projections, B's p orbital along the axis of Vzz holds 0.74 electrons, and the two across it 0.88 each on average. These counts move charge from anions to cations, so they compare only between sites with like neighbours, and to about 0.03 electron. In our tests an imbalance of under 0.2 electron followed the gradient poorly.", "At Ca and Ru, a coarser mesh of k-points may change the gradient by up to a quarter, or by 0.04 × 10²¹ V/m² where it is small.", "The remaining notes are on the crystal's structure and ground state.", "The crystal lies 82 meV per atom above another structure of this formula, one from Alexandria in space group P4/nmm."]}, "run_times": {"this_property": ["r²SCAN single point with electric field gradients (3 atoms, 24,025 k-points): 15 s on 16 vCPUs (Intel Xeon).", "r²SCAN single point with electric field gradients (3 atoms, 9,522 k-points): 44 s on 4 vCPUs (Intel Xeon).", "r²SCAN single point (3 atoms, 5,415 k-points): 29 s on 4 vCPUs (Intel Xeon).", "Together these used 8.9 vCPU-minutes."]}}